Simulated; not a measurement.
{"formula": "Li2(OH)Cl", "space_group": "Pnma", "property": "electric field gradients and quadrupole couplings", "method": {"name": "r²SCAN", "program": "dft", "known_error": "In our tests on 74 crystals, 83 quadrupole couplings of various elements lay typically 10% from the measured ones, and within 25% four times in five, though small ones can be far off."}, "notes": ["The gradients are for atoms at rest. Vzz is the tensor's principal value of largest size. A coupling is the size of eQVzz/h, for the isotope's tabulated quadrupole moment Q (Stone, IAEA, INDC(NDS)-0833, 2021).", "Our tests had no ²H. Where water or a CH₃, NH₃ or NH₄ group turns, a measured coupling is an average, and can be far smaller.", "The remaining notes are on the crystal's structure and ground state.", "The gap in r²SCAN is typically 20 to 30% too narrow, by our tests."], "caution": "Some of these results are doubtful; see the notes after them.", "values": {"sites": {"Li": {"Vzz_1e21_V_per_m2": 0.181, "asymmetry": 0.92, "isotope": "7Li", "quadrupole_coupling_size_MHz": 0.175, "highest_NQR_line_MHz": 0.099}, "O": {"Vzz_1e21_V_per_m2": 12.4, "asymmetry": 0.06, "isotope": "17O", "quadrupole_coupling_size_MHz": 7.71, "highest_NQR_line_MHz": 2.31}, "H": {"Vzz_1e21_V_per_m2": 4.32, "asymmetry": 0.0, "isotope": "2H", "quadrupole_coupling_size_MHz": 0.298, "highest_NQR_line_MHz": 0.224}, "Cl": {"Vzz_1e21_V_per_m2": -2.28, "asymmetry": 0.74, "Vzz_axis": "at 70° to its shortest bond (to Li)", "isotope": "35Cl", "quadrupole_coupling_size_MHz": 4.51, "highest_NQR_line_MHz": 2.45}}}, "structure": {"cell": {"a": 9.619, "b": 5.398, "c": 5.665}, "sites": [["Li", "8d", 0.1189, 0.0002, 0.0654], ["O", "4c", 0.4792, 0.25, 0.3889], ["H", "4c", 0.4447, 0.25, 0.2288], ["Cl", "4c", 0.2969, 0.25, 0.8854]], "relaxed_in": "r²SCAN", "starting_structure": "a calculated one from the Materials Project"}, "ground_state": {"method": "r²SCAN", "program": "dft", "energy_above_hull_meV_per_atom": 2, "magnetic_order": "none"}, "notes_on_the_results": {"notes": ["By Löwdin's projections, Cl's p orbital along the axis of Vzz holds 1.94 electrons, and the two across it 1.91 each on average. These counts move charge from anions to cations, so they compare only between sites with like neighbours, and to about 0.03 electron. In our tests an imbalance of under 0.2 electron followed the gradient poorly.", "Where the asymmetry is near 1, Vzz's sign and axis say little."]}, "run_times": {"this_property": ["r²SCAN single point with electric field gradients (20 atoms, 144 k-points): 13 s on 4 vCPUs (Intel Xeon).", "r²SCAN single point (20 atoms, 144 k-points): 18 s on 4 vCPUs (Intel Xeon).", "Together these used 2.1 vCPU-minutes."]}}